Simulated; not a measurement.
{"material": "RhO₂ on BP(001)", "family": "metallic compounds on III–V and II–VI semiconductors", "design": {"semiconductor": "BP", "face": "(001)", "contact": "RhO2"}, "name": "RhO₂ on BP(001)", "semiconductor": "BP", "semiconductor_face": "(001)", "contact": "RhO2", "contact_structure": "relaxed from COD 1538934", "contact_space_group": "P4_2/mnm", "spin": "none, so any magnetic order is left out", "terminating_element": null, "segregated_element": null, "method": "Periodic cells of alternating semiconductor and contact, each with two interfaces and its own orientation of the contact, which takes the strain. The learned potential PET-MAD chose each cell's endings and arrangement. Our DFT code then relaxed all but the semiconductor's middle in r²SCAN (PAW, 480 eV). A barrier joins r²SCAN's Fermi level to the bulk's HSE06 band edges through the electrostatic potential in that middle, with spin–orbit coupling in the valence edge. It and the interface energy are means of the cell's two interfaces. The interface energy is against the bulk semiconductor and the strained contact, whose strain energy is the learned potential's, at the chemical potentials given, which are in the middle of any range that is left free, and against the pure element for any added atoms. That with no reservoir has each cell at the potentials that favour it least, of those that the two crystals allow. A relaxation has settled once its forces are under 0.12 eV/Å and the next step promises under 0.03 eV, or once they are under 0.35 eV/Å and two steps have gained under 0.03 eV.", "check_against_measurements": {"summary": "This method failed its comparison with measurements on such contacts. Against 47 published barriers of cleanly laid contacts on III–V crystals, nearly all pure metals and two on an antimony-covered face, it was 0.30 eV off (root mean square), and 0.19 eV too low on average. The difference between two contacts on one crystal was 0.22 eV off, which is worse than the 0.17 eV of predicting none, though the difference between two semiconductors under one metal did beat that. These compounds, the ordered alloys and interface energies are unchecked. So these values are this method's, and aren't known to be a real contact's.", "properties": {}}, "notes": ["every interface is clean and at 0 K; the search lets the outer 3 to 4 Å of each crystal mix, which for a reactive metal can take up most or all of the contact, as that may be only 11 Å thick", "the search is short and can miss the lowest arrangement, and the barriers have no image lowering or band bending", "the k-mesh is shifted to leave out the zone's centre, so states at a band's very edge aren't sampled; a negative barrier means that the Fermi level lies in the band, and its size is rough", "VASP supplied the band edges' small steps from the k-mesh to the true extrema, and the spin–orbit shift"], "caution": "Some of these results are doubtful; see the notes after them.", "electron_barrier_eV": 0.85, "hole_barrier_eV": 1.09, "hse06_band_gap_eV": 1.95, "interface_energy_J_per_m2": -2.74, "interface_energy_with_no_reservoir_J_per_m2": -1.53, "values_are": "means over the cells", "cells_without_a_result": 0, "barrier_standard_error_eV": 0.23, "barrier_standard_error_is": "from the difference between a cell's two interfaces", "chemical_potentials_against_the_elements_eV": {"B": -0.48, "P": -0.48, "Rh": -1.43, "O": -0.71}, "cells": [{"contact_face": "(001)", "contact_strains_percent": [1.0, 1.0], "area_angstrom2": 41.1, "formula": "B43O42P40Rh18", "electron_barrier_eV": 1.08, "hole_barrier_eV": 0.87, "interface_energy_J_per_m2": -2.75, "rough_electron_barriers_at_the_semiconductors_upper_and_lower_faces_from_the_field_in_its_middle_eV": [0.89, 1.27], "k_mesh": [4, 4, 1], "largest_force_eV_per_angstrom": 0.068, "relaxation_settled": true, "thickest_mixed_layer_angstrom": 1.3, "contact_atoms": 60, "contact_atoms_over_3.6_angstrom_from_the_semiconductors": 30, "structure_from_the_learned_potential": {"lattice_angstrom": [[6.409, 0.0, 0.0], [0.0, 6.409, 0.0], [-3.098, 3.062, 38.522]], "species": ["O", "O", "O", "Rh", "Rh", "O", "O", "Rh", "Rh", "O", "O", "O", "B", "O", "B", "O", "O", "O", "Rh", "B", "B", "P", "P", "P", "P", "B", "B", "B", "B", "P", "P", "P", "P", "B", "B", "B", "B", "P", "P", "P", "P", "B", "B", "B", "B", "P", "P", "P", "P", "B", "B", "B", "B", "P", "P", "P", "P", "B", "B", "B", "B", "P", "P", "P", "P", "B", "B", "B", "B", "P", "P", "P", "P", "B", "B", "B", "B", "P", "P", "P", "P", "B", "B", "B", "B", "P", "P", "P", "P", "B", "B", "B", "B", "P", "P", "P", "P", "O", "B", "O", "B", "Rh", "O", "O", "O", "O", "B", "O", "O", "O", "Rh", "Rh", "O", "O", "O", "Rh", "O", "O", "Rh", "O", "O", "Rh", "Rh", "O", "O", "O", "O", "O", "O", "Rh", "Rh", "O", "O", "Rh", "Rh", "O", "O", "O", "O", "O", "O", "Rh", "Rh"], "cartesian_positions_angstrom": [[2.585, 1.386, -15.336], [3.348, 5.048, -15.324], [0.08, 1.666, -15.287], [1.416, 4.815, -15.266], [4.521, 1.638, -15.262], [5.847, 4.767, -15.252], [1.684, 3.419, -13.86], [1.353, 1.507, -13.834], [4.587, 4.984, -13.808], [4.6, 0.484, -13.663], [4.176, 3.014, -13.653], [1.449, 5.946, -13.403], [2.856, 3.295, -13.07], [3.003, 4.568, -12.278], [1.969, 5.524, -12.245], [5.838, 4.691, -12.244], [2.649, 2.016, -12.227], [0.312, 1.75, -12.113], [4.729, 1.65, -11.909], [1.458, 1.869, -11.284], [5.126, 4.773, -11.158], [1.664, 0.028, -10.39], [4.826, 0.054, -10.274], [4.796, 3.157, -10.15], [1.544, 3.301, -10.027], [0.038, 6.413, -9.166], [3.215, 6.413, -9.156], [3.188, 3.218, -9.031], [6.376, 3.195, -8.984], [3.201, 1.584, -7.948], [3.22, 4.839, -7.946], [6.392, 4.838, -7.939], [0.014, 1.568, -7.934], [1.603, 4.826, -6.816], [4.807, 1.571, -6.81], [1.61, 1.588, -6.802], [4.804, 4.837, -6.797], [1.602, -0.0, -5.66], [1.606, 3.209, -5.686], [4.802, 0.002, -5.647], [4.81, 3.202, -5.69], [3.208, 3.205, -4.544], [3.2, 0.0, -4.523], [6.412, 3.205, -4.544], [6.409, 0.001, -4.526], [3.205, 4.807, -3.399], [3.205, 1.602, -3.399], [6.409, 4.807, -3.399], [6.409, 1.602, -3.399], [4.807, 1.602, -2.266], [4.807, 4.807, -2.266], [1.602, 1.602, -2.266], [1.602, 4.807, -2.266], [4.807, 3.205, -1.133], [4.807, 0.0, -1.133], [1.602, 3.205, -1.133], [1.602, 0.0, -1.133], [0.0, 0.0, 0.0], [0.0, 3.205, 0.0], [3.205, 0.0, 0.0], [3.205, 3.205, 0.0], [0.0, 1.602, 1.133], [0.0, 4.807, 1.133], [3.205, 1.602, 1.133], [3.205, 4.807, 1.133], [1.602, 4.807, 2.266], [1.602, 1.602, 2.266], [4.807, 4.807, 2.266], [4.807, 1.602, 2.266], [1.602, 0.0, 3.399], [1.602, 3.205, 3.399], [4.807, 0.0, 3.399], [4.807, 3.205, 3.399], [3.21, 3.2, 4.53], [3.211, 0.006, 4.532], [-0.006, 3.2, 4.537], [-0.006, 0.002, 4.54], [3.22, 4.806, 5.644], [3.208, 1.605, 5.681], [-0.02, 4.802, 5.662], [-0.004, 1.603, 5.691], [1.612, 4.801, 6.719], [1.608, 1.602, 6.828], [4.801, 1.61, 6.84], [4.789, 4.805, 6.832], [1.608, 6.321, 7.892], [1.619, 3.284, 7.905], [4.787, 0.003, 7.972], [4.794, 3.208, 7.998], [0.002, 6.337, 9.052], [0.023, 3.303, 9.071], [3.183, 6.333, 9.107], [3.184, 3.258, 9.151], [0.458, 1.61, 9.856], [2.676, 1.57, 10.012], [6.396, 4.832, 10.375], [3.271, 4.807, 10.391], [0.18, 1.607, 11.386], [1.639, 4.836, 11.556], [2.744, 1.538, 11.568], [5.387, 1.586, 12.038], [4.853, 4.766, 12.181], [1.562, 3.751, 12.388], [4.836, 0.395, 12.415], [4.78, 2.732, 12.421], [1.65, 6.057, 12.501], [2.316, 0.843, 12.694], [2.642, 1.345, 13.909], [3.498, 4.794, 13.964], [5.976, 4.727, 13.983], [1.537, 4.751, 14.086], [4.686, 1.543, 14.178], [0.145, 1.591, 14.146], [1.548, 3.463, 15.562], [4.669, 0.272, 15.622], [4.693, 4.729, 15.511], [4.533, 2.789, 15.622], [1.424, 5.961, 15.624], [1.385, 1.5, 15.558], [5.921, 4.656, 17.098], [2.695, 1.461, 17.115], [1.471, 4.711, 17.124], [4.643, 1.524, 17.15], [3.434, 4.778, 17.091], [0.205, 1.612, 17.121], [4.751, 0.266, 18.649], [1.534, 3.468, 18.652], [4.601, 2.766, 18.661], [1.388, 5.964, 18.644], [4.671, 4.722, 18.627], [1.471, 1.516, 18.642], [5.907, 4.643, 20.176], [2.728, 1.425, 20.166], [1.46, 4.725, 20.182], [4.679, 1.511, 20.19], [3.41, 4.808, 20.159], [0.229, 1.596, 20.188], [4.754, 0.267, 21.718], [1.593, 3.482, 21.716], [4.54, 2.732, 21.721], [1.37, 5.96, 21.714], [4.645, 4.687, 21.695], [1.493, 1.513, 21.702]]}, "structure_relaxed_in_r2scan": {"lattice_angstrom": [[6.409, 0.0, 0.0], [0.0, 6.409, 0.0], [-3.124, 3.079, 38.53]], "species": ["O", "O", "O", "Rh", "Rh", "O", "O", "Rh", "Rh", "O", "O", "O", "B", "O", "B", "O", "O", "O", "Rh", "B", "B", "P", "P", "P", "P", "B", "B", "B", "B", "P", "P", "P", "P", "B", "B", "B", "B", "P", "P", "P", "P", "B", "B", "B", "B", "P", "P", "P", "P", "B", "B", "B", "B", "P", "P", "P", "P", "B", "B", "B", "B", "P", "P", "P", "P", "B", "B", "B", "B", "P", "P", "P", "P", "B", "B", "B", "B", "P", "P", "P", "P", "B", "B", "B", "B", "P", "P", "P", "P", "B", "B", "B", "B", "P", "P", "P", "P", "O", "B", "O", "B", "Rh", "O", "O", "O", "O", "B", "O", "O", "O", "Rh", "Rh", "O", "O", "O", "Rh", "O", "O", "Rh", "O", "O", "Rh", "Rh", "O", "O", "O", "O", "O", "O", "Rh", "Rh", "O", "O", "Rh", "Rh", "O", "O", "O", "O", "O", "O", "Rh", "Rh"], "cartesian_positions_angstrom": [[2.594, 1.441, -15.312], [3.392, 4.962, -15.304], [0.092, 1.604, -15.269], [1.456, 4.795, -15.235], [4.525, 1.635, -15.238], [5.893, 4.798, -15.227], [1.683, 3.418, -13.804], [1.364, 1.507, -13.81], [4.624, 4.979, -13.79], [4.627, 0.472, -13.672], [4.196, 3.001, -13.632], [1.492, 5.939, -13.42], [2.883, 3.285, -13.048], [3.043, 4.565, -12.274], [1.985, 5.504, -12.251], [5.876, 4.715, -12.227], [2.663, 2.002, -12.196], [0.323, 1.696, -12.093], [4.747, 1.656, -11.877], [1.471, 1.851, -11.269], [5.146, 4.787, -11.144], [1.662, 0.02, -10.385], [4.812, 0.063, -10.268], [4.793, 3.16, -10.156], [1.545, 3.318, -10.047], [0.036, 6.407, -9.174], [3.211, 6.408, -9.148], [3.194, 3.214, -9.034], [6.37, 3.192, -8.993], [3.196, 1.58, -7.952], [3.219, 4.829, -7.946], [6.386, 4.83, -7.944], [0.02, 1.563, -7.942], [1.6, 4.826, -6.821], [4.808, 1.569, -6.818], [1.609, 1.591, -6.804], [4.804, 4.839, -6.797], [1.603, 0.0, -5.664], [1.602, 3.208, -5.686], [4.802, 0.002, -5.652], [4.807, 3.2, -5.693], [3.205, 3.205, -4.545], [3.202, 0.0, -4.525], [6.408, 3.206, -4.545], [6.41, 0.001, -4.529], [3.205, 4.807, -3.399], [3.205, 1.602, -3.399], [6.409, 4.807, -3.399], [6.409, 1.602, -3.399], [4.807, 1.602, -2.266], [4.807, 4.807, -2.266], [1.602, 1.602, -2.266], [1.602, 4.807, -2.266], [4.807, 3.205, -1.133], [4.807, 0.0, -1.133], [1.602, 3.205, -1.133], [1.602, 0.0, -1.133], [0.0, 0.0, 0.0], [0.0, 3.205, 0.0], [3.205, 0.0, 0.0], [3.205, 3.205, 0.0], [0.0, 1.602, 1.133], [0.0, 4.807, 1.133], [3.205, 1.602, 1.133], [3.205, 4.807, 1.133], [1.602, 4.807, 2.266], [1.602, 1.602, 2.266], [4.807, 4.807, 2.266], [4.807, 1.602, 2.266], [1.602, 0.0, 3.399], [1.602, 3.205, 3.399], [4.807, 0.0, 3.399], [4.807, 3.205, 3.399], [3.209, 3.201, 4.533], [3.21, 0.006, 4.536], [-0.005, 3.2, 4.54], [-0.006, 0.002, 4.542], [3.222, 4.805, 5.65], [3.206, 1.607, 5.688], [-0.02, 4.802, 5.667], [-0.004, 1.602, 5.696], [1.614, 4.8, 6.732], [1.607, 1.603, 6.841], [4.801, 1.61, 6.844], [4.79, 4.805, 6.835], [1.61, 6.321, 7.908], [1.621, 3.286, 7.926], [4.79, 0.001, 7.976], [4.798, 3.212, 8.004], [0.002, 6.335, 9.061], [0.022, 3.316, 9.093], [3.19, 6.335, 9.125], [3.192, 3.263, 9.168], [0.442, 1.612, 9.864], [2.686, 1.575, 10.015], [6.405, 4.846, 10.406], [3.272, 4.811, 10.418], [0.186, 1.57, 11.391], [1.646, 4.848, 11.584], [2.736, 1.562, 11.56], [5.383, 1.585, 12.037], [4.858, 4.781, 12.163], [1.56, 3.756, 12.417], [4.798, 0.402, 12.402], [4.8, 2.746, 12.409], [1.674, 6.064, 12.513], [2.328, 0.857, 12.698], [2.657, 1.37, 13.906], [3.493, 4.775, 13.998], [5.993, 4.778, 14.001], [1.542, 4.758, 14.101], [4.704, 1.548, 14.175], [0.164, 1.551, 14.151], [1.498, 3.466, 15.576], [4.651, 0.281, 15.63], [4.703, 4.738, 15.521], [4.604, 2.792, 15.628], [1.462, 5.954, 15.643], [1.397, 1.494, 15.566], [5.922, 4.702, 17.117], [2.695, 1.498, 17.116], [1.478, 4.708, 17.143], [4.646, 1.53, 17.163], [3.441, 4.733, 17.102], [0.215, 1.56, 17.141], [4.701, 0.276, 18.665], [1.493, 3.466, 18.671], [4.647, 2.767, 18.676], [1.44, 5.957, 18.664], [4.672, 4.726, 18.643], [1.476, 1.509, 18.658], [5.9, 4.688, 20.204], [2.731, 1.474, 20.189], [1.458, 4.722, 20.207], [4.684, 1.515, 20.212], [3.412, 4.761, 20.176], [0.242, 1.546, 20.209], [4.707, 0.267, 21.741], [1.557, 3.482, 21.74], [4.606, 2.74, 21.738], [1.419, 5.96, 21.745], [4.638, 4.69, 21.714], [1.505, 1.512, 21.724]]}}, {"contact_face": "(110)", "contact_strains_percent": [3.8, 1.0], "area_angstrom2": 41.1, "formula": "B45O38P40Rh16", "electron_barrier_eV": 0.63, "hole_barrier_eV": 1.32, "interface_energy_J_per_m2": -2.74, "rough_electron_barriers_at_the_semiconductors_upper_and_lower_faces_from_the_field_in_its_middle_eV": [0.21, 1.04], "k_mesh": [4, 4, 1], "largest_force_eV_per_angstrom": 0.089, "relaxation_settled": true, "thickest_mixed_layer_angstrom": 1.0, "contact_atoms": 54, "contact_atoms_over_3.6_angstrom_from_the_semiconductors": 28, "structure_from_the_learned_potential": {"lattice_angstrom": [[6.409, 0.0, 0.0], [0.0, 6.409, 0.0], [-0.485, -2.607, 38.03]], "species": ["O", "O", "Rh", "Rh", "Rh", "Rh", "O", "O", "O", "O", "O", "B", "O", "O", "O", "O", "B", "B", "B", "B", "P", "P", "P", "P", "B", "B", "B", "B", "P", "P", "P", "P", "B", "B", "B", "B", "P", "P", "P", "P", "B", "B", "B", "B", "P", "P", "P", "P", "B", "B", "B", "B", "P", "P", "P", "P", "B", "B", "B", "B", "P", "P", "P", "P", "B", "B", "B", "B", "P", "P", "P", "P", "B", "B", "B", "B", "P", "P", "P", "P", "B", "B", "B", "B", "P", "P", "P", "P", "B", "B", "B", "B", "P", "P", "P", "P", "B", "O", "B", "O", "B", "O", "B", "O", "O", "O", "O", "Rh", "Rh", "Rh", "Rh", "O", "O", "O", "O", "O", "O", "O", "O", "O", "O", "Rh", "Rh", "Rh", "Rh", "O", "O", "O", "O", "O", "O", "O", "O", "Rh", "Rh", "Rh", "Rh", "O", "O"], "cartesian_positions_angstrom": [[5.001, 4.837, -15.757], [1.77, 4.892, -15.715], [1.854, 1.725, -14.682], [3.408, 4.944, -14.604], [4.985, 1.744, -14.644], [0.178, 5.077, -14.593], [0.201, 0.575, -14.678], [3.408, 0.513, -14.533], [3.405, 2.958, -14.4], [0.234, 3.036, -14.275], [4.916, 5.151, -13.178], [0.362, 2.926, -12.825], [1.454, 1.888, -12.501], [5.534, 2.093, -12.436], [0.644, 4.184, -12.244], [2.934, 4.811, -12.126], [4.264, 5.181, -11.993], [1.719, 4.613, -11.399], [4.989, 1.864, -11.223], [1.628, 1.618, -11.199], [4.721, 0.067, -10.448], [1.557, 6.326, -10.294], [4.814, 3.39, -10.131], [1.7, 3.175, -10.044], [6.352, 6.407, -9.184], [3.189, 6.411, -9.157], [0.018, 3.223, -9.025], [3.278, 3.19, -8.961], [6.389, 1.58, -7.963], [6.401, 4.844, -7.949], [3.222, 1.561, -7.927], [3.219, 4.84, -7.93], [1.596, 1.579, -6.82], [1.602, 4.844, -6.815], [4.813, 1.572, -6.796], [4.813, 4.828, -6.797], [1.603, 0.005, -5.655], [1.596, 3.209, -5.698], [4.818, -0.004, -5.646], [4.807, 3.202, -5.683], [3.2, 3.204, -4.547], [3.208, 0.002, -4.526], [6.409, 3.205, -4.544], [6.415, 0.0, -4.521], [3.205, 4.807, -3.399], [3.205, 1.602, -3.399], [6.409, 4.807, -3.399], [6.409, 1.602, -3.399], [4.807, 1.602, -2.266], [4.807, 4.807, -2.266], [1.602, 1.602, -2.266], [1.602, 4.807, -2.266], [4.807, 3.205, -1.133], [4.807, 0.0, -1.133], [1.602, 3.205, -1.133], [1.602, 0.0, -1.133], [0.0, 0.0, 0.0], [0.0, 3.205, 0.0], [3.205, 0.0, 0.0], [3.205, 3.205, 0.0], [0.0, 1.602, 1.133], [0.0, 4.807, 1.133], [3.205, 1.602, 1.133], [3.205, 4.807, 1.133], [1.602, 4.807, 2.266], [1.602, 1.602, 2.266], [4.807, 4.807, 2.266], [4.807, 1.602, 2.266], [1.602, 0.0, 3.399], [1.602, 3.205, 3.399], [4.807, 0.0, 3.399], [4.807, 3.205, 3.399], [3.214, 3.199, 4.531], [3.212, 0.0, 4.535], [-0.008, 3.206, 4.537], [-0.009, 0.004, 4.537], [3.223, 4.8, 5.656], [3.212, 1.602, 5.675], [-0.022, 4.81, 5.668], [-0.01, 1.607, 5.677], [1.609, 4.803, 6.731], [1.601, 1.608, 6.8], [4.806, 1.599, 6.839], [4.794, 4.8, 6.854], [1.628, 6.36, 7.865], [1.601, 3.259, 7.893], [4.806, 0.011, 7.998], [4.78, 3.181, 8.004], [0.074, 6.333, 9.043], [0.012, 3.241, 9.082], [3.162, 6.408, 9.099], [3.147, 3.234, 9.115], [0.483, 1.567, 9.932], [2.714, 1.605, 10.18], [3.16, 4.853, 10.259], [0.035, 4.781, 10.332], [4.763, 5.071, 11.329], [6.301, 1.372, 11.382], [1.656, 4.669, 11.589], [4.456, 2.724, 12.101], [2.984, 2.263, 12.146], [1.931, 3.302, 12.141], [5.568, 1.907, 12.37], [4.647, 5.597, 12.541], [1.438, 5.639, 12.58], [2.866, 1.594, 13.413], [5.996, 1.637, 13.637], [2.937, 5.914, 13.956], [6.169, 5.897, 13.976], [1.332, 2.926, 14.141], [4.473, 2.94, 14.261], [6.15, 4.059, 14.489], [2.898, 4.073, 14.545], [1.347, 6.216, 15.144], [4.552, 6.185, 15.154], [1.279, 2.472, 16.023], [4.502, 2.525, 16.092], [2.921, 0.675, 17.295], [6.124, 0.674, 17.296], [2.918, 4.636, 17.073], [6.132, 4.634, 17.057], [2.896, 2.661, 17.24], [6.115, 2.662, 17.236], [1.328, 5.864, 17.146], [4.536, 5.862, 17.147], [1.302, 2.72, 18.432], [4.503, 2.741, 18.437], [1.307, 5.635, 19.08], [4.522, 5.636, 19.085], [2.905, 3.725, 20.471], [6.106, 3.73, 20.47], [2.906, 1.272, 20.216], [6.11, 1.274, 20.208], [2.914, 5.696, 20.292], [6.115, 5.701, 20.296], [1.296, 2.497, 20.348], [4.504, 2.502, 20.339], [1.336, 5.802, 21.488], [4.498, 5.796, 21.506]]}, "structure_relaxed_in_r2scan": {"lattice_angstrom": [[6.409, 0.0, 0.0], [0.0, 6.409, 0.0], [-0.503, -2.4, 37.999]], "species": ["O", "O", "Rh", "Rh", "Rh", "Rh", "O", "O", "O", "O", "O", "B", "O", "O", "O", "O", "B", "B", "B", "B", "P", "P", "P", "P", "B", "B", "B", "B", "P", "P", "P", "P", "B", "B", "B", "B", "P", "P", "P", "P", "B", "B", "B", "B", "P", "P", "P", "P", "B", "B", "B", "B", "P", "P", "P", "P", "B", "B", "B", "B", "P", "P", "P", "P", "B", "B", "B", "B", "P", "P", "P", "P", "B", "B", "B", "B", "P", "P", "P", "P", "B", "B", "B", "B", "P", "P", "P", "P", "B", "B", "B", "B", "P", "P", "P", "P", "B", "O", "B", "O", "B", "O", "B", "O", "O", "O", "O", "Rh", "Rh", "Rh", "Rh", "O", "O", "O", "O", "O", "O", "O", "O", "O", "O", "Rh", "Rh", "Rh", "Rh", "O", "O", "O", "O", "O", "O", "O", "O", "Rh", "Rh", "Rh", "Rh", "O", "O"], "cartesian_positions_angstrom": [[5.016, 4.722, -15.731], [1.788, 4.879, -15.672], [1.877, 1.667, -14.624], [3.442, 4.889, -14.524], [5.011, 1.69, -14.588], [0.175, 5.023, -14.524], [0.21, 0.518, -14.592], [3.44, 0.453, -14.446], [3.434, 2.904, -14.38], [0.254, 2.982, -14.249], [4.948, 5.085, -13.128], [0.4, 2.906, -12.814], [1.52, 1.9, -12.493], [5.598, 2.062, -12.396], [0.69, 4.194, -12.272], [2.96, 4.811, -12.114], [4.317, 5.112, -11.914], [1.742, 4.619, -11.409], [4.987, 1.869, -11.216], [1.662, 1.633, -11.192], [4.712, 0.078, -10.442], [1.567, 6.336, -10.294], [4.782, 3.416, -10.178], [1.682, 3.202, -10.052], [6.346, 6.433, -9.196], [3.191, 6.416, -9.148], [-0.006, 3.243, -9.048], [3.263, 3.202, -8.964], [6.377, 1.599, -7.981], [6.394, 4.86, -7.966], [3.214, 1.574, -7.932], [3.213, 4.845, -7.932], [1.586, 1.586, -6.829], [1.594, 4.85, -6.82], [4.808, 1.582, -6.803], [4.81, 4.837, -6.803], [1.599, 0.011, -5.663], [1.591, 3.213, -5.702], [4.816, 0.006, -5.654], [4.806, 3.208, -5.689], [3.199, 3.206, -4.55], [3.206, 0.003, -4.53], [6.406, 3.206, -4.545], [6.413, 0.001, -4.523], [3.205, 4.807, -3.399], [3.205, 1.602, -3.399], [6.409, 4.807, -3.399], [6.409, 1.602, -3.399], [4.807, 1.602, -2.266], [4.807, 4.807, -2.266], [1.602, 1.602, -2.266], [1.602, 4.807, -2.266], [4.807, 3.205, -1.133], [4.807, 0.0, -1.133], [1.602, 3.205, -1.133], [1.602, 0.0, -1.133], [0.0, 0.0, 0.0], [0.0, 3.205, 0.0], [3.205, 0.0, 0.0], [3.205, 3.205, 0.0], [0.0, 1.602, 1.133], [0.0, 4.807, 1.133], [3.205, 1.602, 1.133], [3.205, 4.807, 1.133], [1.602, 4.807, 2.266], [1.602, 1.602, 2.266], [4.807, 4.807, 2.266], [4.807, 1.602, 2.266], [1.602, 0.0, 3.399], [1.602, 3.205, 3.399], [4.807, 0.0, 3.399], [4.807, 3.205, 3.399], [3.214, 3.194, 4.533], [3.212, -0.005, 4.537], [-0.008, 3.198, 4.538], [-0.008, -0.004, 4.541], [3.224, 4.792, 5.66], [3.214, 1.595, 5.68], [-0.02, 4.797, 5.672], [-0.006, 1.598, 5.682], [1.61, 4.786, 6.739], [1.604, 1.596, 6.805], [4.808, 1.586, 6.84], [4.796, 4.788, 6.855], [1.634, 6.345, 7.873], [1.604, 3.241, 7.908], [4.811, -0.007, 7.999], [4.784, 3.167, 8.007], [0.078, 6.314, 9.046], [0.014, 3.219, 9.093], [3.168, 6.395, 9.105], [3.149, 3.209, 9.127], [0.468, 1.543, 9.955], [2.727, 1.582, 10.198], [3.157, 4.831, 10.27], [0.045, 4.765, 10.343], [4.756, 5.044, 11.354], [6.258, 1.307, 11.367], [1.662, 4.654, 11.629], [4.472, 2.718, 12.101], [3.004, 2.269, 12.196], [1.936, 3.276, 12.14], [5.576, 1.888, 12.381], [4.642, 5.573, 12.554], [1.44, 5.633, 12.591], [2.898, 1.587, 13.439], [6.007, 1.633, 13.637], [2.942, 5.902, 13.98], [6.174, 5.884, 14.002], [1.349, 2.912, 14.173], [4.478, 2.926, 14.271], [6.154, 4.047, 14.527], [2.9, 4.073, 14.592], [1.35, 6.236, 15.168], [4.558, 6.182, 15.181], [1.281, 2.537, 16.069], [4.504, 2.594, 16.123], [2.925, 0.708, 17.263], [6.124, 0.708, 17.263], [2.916, 4.672, 17.17], [6.131, 4.672, 17.148], [2.898, 2.688, 17.27], [6.116, 2.691, 17.268], [1.328, 5.901, 17.166], [4.536, 5.901, 17.163], [1.303, 2.711, 18.452], [4.506, 2.737, 18.447], [1.306, 5.767, 19.113], [4.524, 5.78, 19.116], [2.906, 3.826, 20.425], [6.102, 3.826, 20.426], [2.898, 1.374, 20.284], [6.115, 1.372, 20.297], [2.915, 5.801, 20.305], [6.116, 5.802, 20.314], [1.294, 2.596, 20.373], [4.5, 2.608, 20.355], [1.342, 5.842, 21.493], [4.496, 5.848, 21.516]]}}], "notes_on_the_results": {"notes": ["a negative interface energy may mean that the two crystals gain by reacting, or may come from where a free chemical potential was put in its range. The barrier is that of the arrangements found, and another search could give a different one", "the search could add or remove atoms at the chemical potentials given, as if from a reservoir, and the interface energy includes what that gained; had the two crystals been their only source, with pure elements left over, the same cells would give −1.53 J/m², or less if those elements reacted in turn"]}, "run_times": ["structure search with the learned potential PET-MAD, 2 runs (139 to 143 atoms): 686 to 808 s each on 16 vCPUs (AMD EPYC).", "r²SCAN relaxation in our DFT code, 2 runs (139 to 143 atoms): 97 to 108 s each on 16 vCPUs (AMD EPYC).", "r²SCAN single point in our DFT code (143 atoms): 408 s on 16 vCPUs (AMD EPYC).", "r²SCAN single point in our DFT code (139 atoms): 106 s on 16 vCPUs (AMD EPYC)."]}